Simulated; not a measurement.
{"formula": "C7H14O6P2", "space_group": "C2/c", "property": "Bader charges", "method": {"name": "r²SCAN+rVV10, with Bader's analysis of the density", "program": "our DFT code", "known_error": "In our tests on over 100 crystals, our DFT code's and VASP's mean charges of an element differed by 0.01 e in the median, and by about 0.3 e at most, in perchlorates, where our DFT code's match a calculation with all the electrons."}, "notes": ["Sites are numbered by element in the order of the structure's list, and are given only where an element's atoms differ by 0.05 e or more.", "A Bader charge is not an oxidation state: in a salt it's usually smaller, and in an alloy it also counts how the atoms share the space.", "Our own script averages the atoms' charges, and gives any maximum of the density on a bond between two like atoms of a non-metal or metalloid to those atoms.", "The remaining notes are on the crystal's structure and ground state.", "In a crystal of molecules, the gap in r²SCAN+rVV10 was typically 35 to 45% narrower than by G₀W₀ in our tests."], "values": {"mean_charges_e": {"C": 0.01, "H": 0.09, "P": 3.63, "O": -1.43}, "charges_of_unlike_sites_e": {"C1": 0.05, "C2": 0.43, "C3": 0.4, "C4": -0.81, "H1": 0.08, "H2": 0.08, "H3": 0.07, "H4": 0.1, "H5": 0.07, "H6": 0.08, "H7": 0.12, "O1": -1.38, "O2": -1.53, "O3": -1.37}, "mean_basin_volumes_Å3": {"C": 8.9, "H": 6.2, "P": 3.6, "O": 16.1}}, "structure": {"cell": {"a": 15.922, "b": 5.515, "c": 11.987, "beta": 95.11}, "sites": [["C", "4e", 0, 0.1615, 0.25], ["C", "8f", 0.0271, 0.3165, 0.3528], ["C", "8f", 0.0731, -0.0017, 0.2233], ["C", "8f", 0.205, 0.4568, 0.6042], ["H", "8f", 0.0497, 0.1991, 0.4228], ["H", "8f", 0.0531, 0.123, 0.6539], ["H", "8f", 0.0762, 0.4463, 0.3367], ["H", "8f", 0.0964, 0.1073, 0.7965], ["H", "8f", 0.186, 0.3064, 0.5482], ["H", "8f", 0.2128, 0.3905, 0.6901], ["H", "8f", 0.2355, 0.0317, 0.9191], ["P", "8f", 0.1256, 0.3181, 0.0884], ["O", "8f", 0.0431, 0.4607, 0.1163], ["O", "8f", 0.1172, 0.1869, 0.9804], ["O", "8f", 0.1442, 0.1436, 0.194]], "relaxed_in": "r²SCAN+rVV10", "starting_structure": "a measured one from the Crystallography Open Database"}, "ground_state": {"method": "r²SCAN+rVV10", "program": "our DFT code", "energy_above_hull_meV_per_atom": 144, "magnetic_order": "none"}, "notes_on_the_results": {"notes": ["The basins leave out 4% of the cell, where the density is under 0.001 electrons per bohr³."]}, "run_times": {"this_property": ["Our DFT code, r²SCAN+rVV10 single point with Bader charges (58 atoms, 80 k-points): 42 s on 16 vCPUs (Intel Xeon)."]}}